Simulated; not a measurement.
{"title": "COF₂ breaking its C–F bond, on bare α-Al₂O₃(1-102)", "sort": "an etchant's dissociation", "process": "chemical etching, by neutral molecules or atoms in a vacuum, with no ions, light or solvent", "equation": "the surface + COF₂(g) → COF (on 1 Al and 1 O) + F (on 1 Al)", "notation": "A star marks an atom that is bound to the rest of the solid, a dot a dangling bond, and (g) one molecule or atom in the gas.", "surface": "bare α-Al₂O₃(1-102).", "molecules": ["COF₂, carbonyl fluoride"], "series": [{"series": "A molecule breaks one of its bonds on a bare surface (the surface: bare α-Al₂O₃(1-102))", "what_changes": "the etchant", "here": "COF₂"}, {"series": "A molecule breaks one of its bonds on a bare surface (the etchant: COF₂)", "what_changes": "the surface and its site", "here": "bare α-Al₂O₃(1-102)"}], "method": {"slab": "The slab was cut from the bulk crystal, with 3 layers of five planes, of which the lowest is held. Its back is bare and relaxed. For this record DFT relaxed all but the 50 held atoms of the slab's 150 (Al₆₀O₉₀), in a periodic cell of 10.80 by 11.29 Å at 87° (1.22 nm²) that is 25 Å high. The cell's sides and the held atoms' places were set beforehand, with our DFT code, another plane-wave PAW code.", "dft": "Plane-wave PAW DFT in VASP 6.6.1, with a cutoff of 500 eV, the Γ point alone, Gaussian smearing of 0.01 eV and a dipole correction. Each gas is one molecule in a box, at the same cutoff. The PAW datasets are VASP's Al, C_GW_new, F_GW_new and O_GW_new, whose projectors are applied in real space on slabs. Structures were converged on r²SCAN+rVV10's own forces, to 0.03 eV/Å unless a doubt says otherwise, by our optimiser, in which a learned potential only chooses the next point. Each energy is then a single point from a fresh start, with its total moment held at a whole number. Where a closed shell on a slab had orbitals that polarise easily, or a narrow gap, a start with opposed moments was tried too, and a triplet if that won, if the gap was narrow or, in r²SCAN+rVV10, if one atom had filled and empty levels close together. A molecule with a small gap was tried at other total moments. Other methods began from r²SCAN+rVV10's moments, and on a slab kept an open shell's total. The lowest state is given, and that search can miss a lower one. The values in HSE06-D3(BJ), rev-vdW-DF2 and RPBE are such single points on r²SCAN+rVV10's structures, and not those methods' own minima or saddles. RPBE has no dispersion term, so can put a state that dispersion binds, as it does a large adsorbed molecule, far too high. Short launches in RPBE start each run, seed its spins, and print the charges of r²SCAN+rVV10's orbitals, which they then hold still. Their energies and forces, of which VASP can warn, aren't used. HSE06's exact exchange is on VASP's coarser grid (PRECFOCK = Fast), which by an estimate puts about 1% of such cases off by 0.02 to 0.05 eV, or over 10% of a small value.", "search": "Paths were searched with the potential PET-MAD (PET-MAD-S 1.6, learned from r²SCAN without spin), with D3(BJ) added. From 3 choices of reacting atoms it relaxed 80 poses with the bonds half made, tried to climb from 16 of them to saddles, and drove the bonds from 10 other starts, and found 5 paths, repeats included. One of the lowest paths was then tried in DFT. A lower path, or another reaction altogether, may exist. Any barrier between the gas and the path's start wasn't searched for in DFT. Beside those counts, a second search from 32 new starts, with another learned potential, offered DFT two further paths. The lowest product was sought from poses of the whole gas, and then by 196 relaxations in another learned potential, with the fragments set down at random sites or as in like cases' products. DFT relaxed 4 of the forms that those searches gave. The times that are listed leave out those searches' runs on the potentials.", "zero_point_terms": "They are harmonic, from the vibrations of 12 atoms at and around the reacting bonds, with all the others held. DFT's are from central differences of 0.03 Å, which soften the turning of an X–H, so that a free H₂'s or HF's reads up to about 200i cm⁻¹. "}, "known_errors": ["This sort of step hasn't been checked against measurements. Where 17 saddles from the same search were set against experiments, mostly for small molecules on silicon and metals, r²SCAN+rVV10's energy from the gas was off by 0.38 eV on average (70% of their mean size), and too low in 16. These checks, and any counts of repeated searches, are from calculations in our DFT code, another code. The quickest 26 of 28 steps that were searched afresh in both codes had the same sort of outcome, though in one a search found only a part of the path. Their r²SCAN+rVV10 barriers and other energies differed by a mean 0.018 eV (under 2%), and by at most 0.05 eV but for two reaction energies (0.13 and 0.28 eV), whose searches probably found different products. The other 2 weren't compared.", "In a random 44 steps with a whole barrier, a harder search from another seed moved that by a mean 0.04 eV (3%), and lowered no highest saddle by over 0.05 eV, but in two it found only a barrier 0.3 or 0.5 eV (5 or 48%) higher. Of eight with a partial or stray path, it lowered one by 1.05 eV (75% of those barriers' mean). Of 11 with no barrier, it gave a saddle in one. ", "Energies are electronic ones, extrapolated to no smearing, with no zero-point, thermal or entropy terms and no spin–orbit coupling. They hold for this slab and coverage, and the slab's size wasn't varied for this case."], "reacting_bonds": {"mechanism_searched": "One C–F bond parts. The halves were drawn towards open atoms of the surface, but are free to end anywhere, or to part further.", "site_and_mechanism": "with F drawn to Al and C to O", "bonds_to_break": ["F153–C151"], "pairs_that_the_search_drew_together": ["Al131–F153", "O141–C151"]}, "outcome": "No barrier was found along this path. DFT followed it downhill to the reacted state. It starts 0.29 eV below the reactants apart, with the gas's nearest atom 3.1 Å from one of the surface's. The gas can also stay whole, as the adsorbed complex, and the barrier from that is unknown.", "values": [{"quantity": "barrier from the path's start to its end", "definition": "No saddle was found, in r²SCAN+rVV10. The other methods didn't test that.", "eV": {"r²SCAN+rVV10": 0.0}}, {"quantity": "adsorption energy", "definition": "The energy of the adsorbed complex less that of the reactants apart. It's negative where the gas binds, before it reacts. Only places near the reacting sites were searched.", "eV": {"r²SCAN+rVV10": -0.53, "HSE06-D3(BJ)": -0.4, "rev-vdW-DF2": -0.39, "RPBE": 0.17}, "agreement": "The slab's 3 methods with dispersion agree on the sign, and span 0.14 eV, or 26% of r²SCAN+rVV10's value. RPBE, without dispersion, has the opposite sign to r²SCAN+rVV10.", "zero_point_term_to_add_eV": {"r²SCAN+rVV10": 0.02}}, {"quantity": "reaction energy", "definition": "The energy of the path's end less that of the reactants apart. It's negative where the step releases energy. The product is the minimum in which this path ends, and may not be the lowest.", "eV": {"r²SCAN+rVV10": -2.72, "HSE06-D3(BJ)": -2.52, "rev-vdW-DF2": -2.48, "RPBE": -1.66}, "agreement": "The slab's 3 methods with dispersion agree on the sign, and span 0.24 eV, or 9% of r²SCAN+rVV10's value. RPBE, without dispersion, has the same sign as r²SCAN+rVV10.", "zero_point_term_to_add_eV": {"r²SCAN+rVV10": 0.04}}], "notes": ["A separate search over sites and conformers found no product of this equation alone that lies more than 0.05 eV below this path's."], "states": {"about": "All of these are r²SCAN+rVV10's, unless a key names another method. An atom's number is its place in the cell, and a bonded neighbour is any atom within about 1.3 times the sum of the covalent radii, which at a saddle can be a mere contact. Energies count from the surface before the step, with any arriving gas far away. Stiff vibrations are the harmonic ones above 1300 cm⁻¹, of the atoms around the reacting bonds alone. A slab's gap and edges are those of the whole thin slab at its k-points, surface states and underside included, so they aren't the material's own. Where a molecule has no bound empty level, its LUMO is a state of its box. The dipole is the whole cell's, and is positive where its positive end is on top. Bader's charges are from VASP's smooth valence density, in basins that critic2 found, and in tests lay up to 0.23 e from those of our DFT code (about 6% of Si's, and 10% of H's). ", "in_order": [{"state": "the surface before the step", "is": "a minimum", "bonded_neighbours_Å": {"Al131": "O141 1.77, O146 1.83, O101 1.87, O121 1.89, O126 1.98", "O141": "Al131 1.77, Al136 1.83, Al111 1.93"}, "bader_charges_e": {"Al131": 2.5, "O141": -1.65}, "gap_eV": {"r²SCAN+rVV10": 4.76, "HSE06-D3(BJ)": 5.74}, "band_edges_from_the_vacuum_eV": {"r²SCAN+rVV10": {"highest_filled": -6.57, "lowest_empty": -1.81}, "HSE06-D3(BJ)": {"highest_filled": -7.38, "lowest_empty": -1.64}}, "dipole_e_Å": -0.01}, {"state": "the arriving gas", "is": "a molecule of COF₂", "lengths_Å": {"F153–C151": 1.32}, "stiff_vibrations_per_cm": [1967], "bonded_neighbours_Å": {"C151": "O152 1.17, F153 1.32, F154 1.32", "F153": "C151 1.32"}, "bader_charges_e": {"C151": 2.46, "F153": -0.65}, "homo_lumo_gap_eV": {"r²SCAN+rVV10": 7.49, "HSE06-D3(BJ)": 9.05}}, {"state": "the adsorbed complex", "is": "a minimum off the path, the lowest that was found with the gas whole, which may lie at another site", "energy_eV": -0.53, "lengths_Å": {"F153–C151": 1.31, "F154–Al138": 2.22, "F153–Al131": 2.74}, "stiff_vibrations_per_cm": [2005], "bonded_neighbours_Å": {"Al131": "O141 1.78, O146 1.83, O101 1.87, O121 1.89, O126 1.98", "Al138": "O149 1.78, O143 1.83, O108 1.90, O127 1.91, O121 1.99, F154 2.22", "C151": "O152 1.16, F153 1.31, F154 1.36", "F153": "C151 1.31", "F154": "C151 1.36, Al138 2.22"}, "bader_charges_e": {"Al131": 2.5, "Al138": 2.51, "C151": 2.44, "F153": -0.67, "F154": -0.69, "sum over the atoms from the gas": -0.05}, "gap_eV": {"r²SCAN+rVV10": 4.59, "HSE06-D3(BJ)": 5.77}, "dipole_e_Å": 0.01, "other_bonds_since_the_reactants": "Al138–F154 formed"}, {"state": "the path's start", "is": "no minimum, but the point from which DFT's free relaxation began, as the potential's search placed it", "energy_eV": -0.29, "lengths_Å": {"F153–C151": 1.32, "Al131–F153": 3.84, "O141–C151": 3.13}}, {"state": "the path's end", "is": "a minimum", "energy_eV": -2.72, "lengths_Å": {"F153–C151": 2.42, "Al131–F153": 4.44, "O141–C151": 1.31}, "stiff_vibrations_per_cm": [1327, 1717], "bonded_neighbours_Å": {"Al131": "O146 1.81, O101 1.83, O121 1.84, O126 1.87, O141 1.94", "O141": "C151 1.31, Al131 1.94, Al136 2.24, Al111 2.32", "C151": "O152 1.22, O141 1.31, F154 1.31", "F153": "Al136 1.69"}, "bader_charges_e": {"Al131": 2.5, "O141": -1.42, "C151": 2.44, "F153": -0.85, "sum over the atoms from the gas": -0.34}, "gap_eV": {"r²SCAN+rVV10": 4.69, "HSE06-D3(BJ)": 5.72}, "dipole_e_Å": -0.33, "other_bonds_since_the_reactants": "Al134–O152 and Al136–F153 formed, and Al111–O141 and Al136–O141 parted"}]}, "structures": {"about": "Positions in Å of the reacting groups and the atoms that hold them, with the vacuum along +z. The minima and saddles are r²SCAN+rVV10's. The slab is periodic in its plane, so two bonded atoms may be printed a cell apart.", "the path's start": "O101 2.37 0.94 12.86; Al111 1.26 2.38 13.31; O121 4.72 1.79 14.07; O126 3.96 -0.71 14.07; Al131 3.09 0.99 14.58; Al134 -1.10 3.25 14.60; Al136 2.44 4.25 14.60; O141 2.21 2.47 15.01; O146 1.73 -0.17 14.99; C151 1.69 2.21 18.09; O152 0.97 3.12 17.96; F153 3.00 2.26 18.20; F154 1.33 0.94 18.17", "the path's end": "O101 2.36 0.98 12.90; Al111 1.20 2.44 13.20; O121 4.67 1.78 14.12; O126 3.96 -0.73 14.05; Al131 3.13 0.87 14.56; Al134 -1.01 3.21 14.80; Al136 2.41 4.52 14.81; O141 2.14 2.36 15.32; O146 1.73 -0.19 15.00; C151 1.31 2.37 16.33; O152 0.12 2.67 16.34; F153 1.90 4.71 16.41; F154 1.85 1.95 17.45"}, "run_times": ["search for the step's paths with the learned potential PET-MAD and D3(BJ) (154 atoms): 3,718 s on 16 vCPUs (AMD EPYC).", "starts for a second search with the learned potential PET-MAD and D3(BJ) (154 atoms): 516 s on 8 vCPUs (AMD EPYC).", "searches for saddles and their ends with a learned potential, and not DFT (154 atoms): 98 s on one shared H100.", "single points on a second search's paths with the learned potential PET-MAD and D3(BJ) (154 atoms): 89 s on 4 vCPUs (Intel Xeon).", "r²SCAN+rVV10 relaxation in VASP, with the learned potential PET-MAD choosing the steps, 7 runs (150 to 154 atoms): 277 to 863 s each on 32 vCPUs (AMD EPYC, Intel Xeon).", "r²SCAN+rVV10 single point in VASP, after a rough start in RPBE, 9 runs (150 to 154 atoms): 200 to 312 s each on 32 vCPUs (AMD EPYC, Intel Xeon).", "r²SCAN+rVV10 relaxation of a molecule in VASP, with the learned potential PET-MAD choosing the steps (4 atoms): 619 s on 8 vCPUs (AMD EPYC).", "r²SCAN+rVV10 single point of a molecule in VASP, after a rough start in RPBE (4 atoms): 80 s on 8 vCPUs (AMD EPYC).", "r²SCAN+rVV10 search for saddles and their ends in VASP, with the learned potential PET-MAD choosing the steps (154 atoms): 1,786 s on 32 vCPUs (Intel Xeon).", "rev-vdW-DF2 single point of a molecule in VASP, after a rough start in RPBE (4 atoms): 43 s on 8 vCPUs (AMD EPYC).", "RPBE single point of a molecule in VASP, after a rough start in RPBE (4 atoms): 26 s on 8 vCPUs (AMD EPYC).", "HSE06-D3(BJ) single point of a molecule in VASP, after a rough start in RPBE (4 atoms): 36 s on 8 vCPUs (AMD EPYC).", "rev-vdW-DF2 single point in VASP, after a rough start in RPBE, 3 runs (150 to 154 atoms): 195 to 299 s each on 16 vCPUs (AMD EPYC).", "RPBE single point in VASP, after a rough start in RPBE, 3 runs (150 to 154 atoms): 208 to 257 s each on 16 vCPUs (AMD EPYC).", "HSE06-D3(BJ) single point in VASP, after a rough start in RPBE, 3 runs (150 to 154 atoms): 417 to 939 s each on 32 vCPUs (AMD EPYC, Intel Xeon).", "r²SCAN+rVV10 force constants by finite differences in VASP, 3 runs (150 to 154 atoms): 5,872 to 6,306 s each on 32 vCPUs (AMD EPYC, Intel Xeon).", "r²SCAN+rVV10 force constants by finite differences in VASP (4 atoms): 555 s on 8 vCPUs (AMD EPYC)."]}